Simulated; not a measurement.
{"material": "amorphous SiO₂/largely crystalline HfO₂ with an oxide layer of 75% U and 25% B", "family": "dipole layers between amorphous silica and largely crystalline hafnia", "design": {"dopant": "U", "codopant": "B", "share": 25}, "added_cations_1e14_per_cm2": {"B": 1.81, "U": 5.44}, "method": "Learned potentials made this structure. NEP89 quenched the two films, and PET-MAD relaxed them, and then, with every mass set to 25 u, melted the middle of the stack at 5000 K, held it at 3200 K for 4.5 ps, cooled it to 1400 K in 9 ps and then to 100 K, and relaxed it. r²SCAN at 500 eV (PAW, Γ point, dipole correction) then relaxed it for up to 12 steps, towards 0.12 eV/Å. Atoms tagged 0 stayed where the potentials put them, and those tagged 2 moved as one body. The undoped stacks' and crystalline oxides' values were calculated beforehand in the DFT code, with the same PAW files. A threshold shift is the vacuum step of a blank, which is the same stack with a layer of HfO₂, less this stack's.", "check_against_measurements": "This method missed its check: for six elements, differences between mean shifts were 0.32 V off, where 0.25 was allowed and predicting no change gives 0.44. That supports a large change's direction, and not its size. The other quantities are unchecked. No measured shift was compared for B. No measured shift was compared for U.", "limits": "There is no silicon channel, gate metal or fixed charge, and the layer was put at the interface by hand. The potentials have no explicit long-range electrostatics. PET-MAD's energies favour large dipoles more than r²SCAN's do, so it probably exaggerates differences between layers. The slab's free faces can set its gap. The melt's height is fixed by an assumed volume for each oxide, which the added thickness mostly repeats.", "note": "This is one small glass. Its step scatters from glass to glass by 0.6 to 1.2 V, depending on the layer, so only the mean of many is a prediction. A state's shares are as the DFT code divides it among the atoms, and another division would give other shares.", "zero_of_the_shifts": "The blank only adds HfO₂ to HfO₂, which should shift nothing, yet its vacuum step lies 0.26 ± 0.05 V from that of the stack with no layer, for an unknown cause. So the zero of these shifts is unsure by about that much, and those from the blank were mostly more negative than the measured ones.", "threshold_shift_of_all_cells_V": {"mean": -0.336, "standard_error": 0.064, "cells": 117, "mean_from_the_stack_with_no_layer": -0.076}, "r2SCAN": {"vacuum_step_hafnia_less_silica_eV": -0.989, "slab_gap_eV": 1.004, "highest_filled_state_shares": {"O": 0.96, "Si": 0.0, "Hf": 0.04, "B": 0.0, "U": 0.0}, "lowest_empty_state_shares": {"O": 0.08, "Si": 0.0, "Hf": 0.0, "B": 0.0, "U": 0.92}, "threshold_shift_V": -0.156, "largest_force_left_eV_per_angstrom": 0.065, "dopants": {"B": {"effective_coordination_number": 2.95, "oxygen_bond_angstrom": 1.369, "share_of_its_oxygens_on_Si": 0.33, "share_of_its_oxygens_on_Hf": 0.67}, "U": {"effective_coordination_number": 4.45, "oxygen_bond_angstrom": 2.021, "share_of_its_oxygens_on_Si": 0.23, "share_of_its_oxygens_on_Hf": 0.5}}, "Si_O_Si_bridges": 42, "oxygens_on_one_Si": 12, "O_O_bonds": 0}, "structure_from_the_learned_potentials": {"cell_angstrom": [10.5, 10.5, 30.0], "elements": "O O O O O O O O O Si O O Si Si O Si Si Si O O O O O O O Si O O O O O Si O O O O O O O O O O Si Si Si O Si O O O Si O O O Si Si O O Si Si Si O Si O Si Si O O Si O Si Si O Hf O O Hf Hf Hf O O Hf Hf O O O O Hf O O O O Hf Hf Hf Hf Hf O O O O Hf Hf O O O Hf O Hf O O O Hf Hf O O Hf O O Hf O Hf O O O Hf Hf O O O O O O Hf O O O O O O O O O O B O U O O U O O U U O B O O O O O O O O O O O U O O O O U", "tags": "01101110110101000101001000100111001000011100110111111101000100000100111121112212122111121122111111222112222212221121222222121221111122122212111111111111111111111111111111111", "positions_angstrom": [[2.528, 2.356, 7.751], [5.884, 1.456, 17.813], [9.673, 8.227, 10.441], [9.384, 2.866, 5.478], [2.936, 3.715, 11.837], [9.456, 5.015, 13.695], [1.374, 9.436, 12.865], [5.701, 1.542, 8.136], [5.119, 1.746, 10.586], [2.034, 8.242, 9.822], [9.777, 0.232, 5.748], [5.989, 8.32, 10.637], [1.121, 2.605, 8.525], [1.02, 0.356, 13.605], [4.651, 5.591, 5.208], [5.046, 5.304, 8.363], [5.757, 1.38, 6.524], [10.078, 9.615, 9.702], [10.267, 6.33, 7.564], [9.214, 2.78, 13.016], [6.161, 8.542, 7.866], [0.676, 4.146, 8.368], [1.847, 0.477, 14.987], [8.3, 8.687, 6.196], [2.06, 7.514, 8.349], [2.782, 2.344, 6.132], [7.362, 10.101, 9.527], [6.246, 7.569, 5.423], [6.214, 5.723, 7.331], [1.191, 9.619, 9.656], [9.554, 0.422, 10.529], [1.518, 2.869, 11.648], [2.756, 3.814, 5.444], [6.211, 10.37, 6.049], [7.581, 2.214, 9.807], [10.495, 1.789, 7.684], [9.468, 9.701, 8.202], [2.093, 6.323, 6.039], [4.251, 1.66, 5.91], [4.471, 6.866, 12.174], [1.321, 2.357, 10.108], [7.786, 7.299, 9.199], [6.706, 8.83, 6.369], [8.045, 3.649, 6.065], [4.64, 7.461, 10.674], [1.737, 5.22, 15.954], [3.29, 5.213, 6.027], [10.161, 7.64, 13.194], [10.18, 2.765, 15.521], [4.684, 6.311, 9.546], [5.587, 0.92, 11.891], [5.626, 3.982, 9.148], [3.558, 8.555, 10.182], [3.858, 7.667, 20.321], [1.117, 7.121, 7.078], [7.98, 0.774, 10.462], [1.428, 1.684, 5.484], [7.371, 4.934, 5.236], [9.78, 4.975, 8.33], [9.243, 1.991, 14.444], [6.162, 5.963, 5.726], [6.855, 2.518, 6.088], [9.676, 9.382, 6.632], [8.59, 4.231, 7.505], [10.389, 1.69, 6.052], [6.845, 8.599, 9.307], [3.717, 4.89, 7.557], [0.492, 8.458, 6.386], [8.766, 6.845, 10.405], [9.407, 5.454, 9.83], [5.998, 2.452, 9.412], [1.156, 7.814, 12.687], [3.558, 9.131, 24.792], [3.292, 5.925, 19.437], [1.497, 7.068, 19.936], [4.237, 6.193, 15.039], [1.809, 2.73, 24.361], [1.81, 7.979, 24.359], [0.075, 0.569, 19.252], [7.061, 6.69, 24.728], [3.723, 4.872, 21.097], [3.558, 5.315, 23.261], [5.31, 7.978, 24.36], [1.473, 1.568, 12.599], [5.342, 0.296, 15.126], [5.566, 4.472, 13.446], [7.028, 2.368, 20.2], [0.063, 0.066, 23.26], [5.745, 3.813, 16.383], [10.071, 4.83, 20.982], [0.057, 3.881, 24.785], [5.308, 9.446, 22.972], [0.696, 3.674, 16.981], [5.398, 3.856, 20.473], [1.936, 8.916, 20.667], [5.147, 10.02, 16.947], [5.166, 9.014, 20.864], [3.63, 3.449, 14.587], [0.06, 6.691, 24.728], [3.561, 1.441, 24.734], [1.81, 4.195, 22.97], [1.895, 0.144, 16.914], [7.076, 0.532, 19.311], [8.812, 9.45, 22.968], [1.812, 1.468, 22.78], [8.813, 6.72, 22.773], [8.809, 2.728, 24.354], [0.06, 9.133, 24.785], [0.061, 5.731, 19.31], [7.057, 3.879, 24.781], [5.306, 1.466, 22.774], [7.061, 1.44, 24.725], [8.662, 3.278, 21.073], [8.546, 6.741, 13.753], [5.309, 6.718, 22.776], [8.076, 6.566, 11.808], [5.308, 2.729, 24.355], [8.809, 4.198, 22.966], [8.815, 1.47, 22.772], [0.059, 5.314, 23.259], [1.812, 6.717, 22.776], [7.06, 0.063, 23.259], [8.783, 7.9, 15.603], [3.56, 3.882, 24.787], [7.321, 9.998, 17.168], [7.058, 5.315, 23.259], [3.56, 0.064, 23.265], [7.67, 1.98, 14.936], [7.14, 4.705, 21.163], [0.906, 7.95, 16.358], [3.589, 10.108, 21.184], [5.517, 9.664, 19.027], [1.812, 9.443, 22.968], [8.811, 7.981, 24.356], [0.359, 10.162, 21.081], [3.559, 6.69, 24.731], [0.06, 1.44, 24.731], [5.307, 4.196, 22.965], [7.028, 5.981, 15.226], [7.06, 9.131, 24.785], [5.224, 5.124, 18.974], [10.392, 10.25, 17.269], [1.834, 9.935, 19.001], [0.465, 4.036, 12.104], [9.86, 3.984, 12.933], [7.128, 7.035, 17.879], [8.843, 8.697, 17.364], [9.938, 0.554, 14.038], [5.623, 8.224, 16.002], [2.471, 7.111, 15.879], [7.201, 0.672, 11.874], [9.722, 7.467, 18.613], [3.732, 4.999, 13.288], [5.865, 6.155, 16.756], [8.807, 10.064, 19.219], [4.588, 1.792, 18.245], [3.497, 8.732, 14.269], [9.759, 2.216, 19.89], [3.821, 6.623, 17.528], [7.034, 8.443, 13.515], [2.045, 6.72, 13.587], [1.754, 4.825, 18.635], [3.273, 9.137, 16.773], [4.358, 2.489, 19.35], [1.522, 7.396, 11.13], [1.157, 1.907, 17.856], [5.336, 1.955, 13.117], [5.656, 2.602, 14.917], [6.838, 10.225, 21.144], [3.701, 1.13, 17.401], [4.788, 10.102, 12.279], [9.756, 4.575, 17.893], [5.258, 8.746, 13.861]]}, "structure_after_r2SCAN": {"cell_angstrom": [10.5, 10.5, 30.0], "elements": "O O O O O O O O O Si O O Si Si O Si Si Si O O O O O O O Si O O O O O Si O O O O O O O O O O Si Si Si O Si O O O Si O O O Si Si O O Si Si Si O Si O Si Si O O Si O Si Si O Hf O O Hf Hf Hf O O Hf Hf O O O O Hf O O O O Hf Hf Hf Hf Hf O O O O Hf Hf O O O Hf O Hf O O O Hf Hf O O Hf O O Hf O Hf O O O Hf Hf O O O O O O Hf O O O O O O O O O O B O U O O U O O U U O B O O O O O O O O O O O U O O O O U", "tags": "01101110110101000101001000100111001000011100110111111101000100000100111121112212122111121122111111222112222212221121222222121221111122122212111111111111111111111111111111111", "positions_angstrom": [[2.528, 2.356, 7.751], [5.919, 1.521, 17.818], [9.667, 8.224, 10.441], [9.384, 2.866, 5.478], [2.928, 3.705, 11.835], [9.429, 5.006, 13.714], [1.341, 9.442, 12.847], [5.701, 1.542, 8.136], [5.149, 1.752, 10.598], [2.036, 8.252, 9.805], [9.777, 0.232, 5.748], [5.984, 8.325, 10.637], [1.121, 2.605, 8.525], [0.996, 0.357, 13.597], [4.651, 5.591, 5.208], [5.046, 5.304, 8.363], [5.757, 1.38, 6.524], [10.077, 9.61, 9.699], [10.267, 6.33, 7.564], [9.185, 2.783, 12.994], [6.161, 8.542, 7.866], [0.676, 4.146, 8.368], [1.825, 0.467, 14.977], [8.3, 8.687, 6.196], [2.06, 7.514, 8.349], [2.782, 2.344, 6.132], [7.36, 10.104, 9.529], [6.246, 7.569, 5.423], [6.214, 5.723, 7.331], [1.192, 9.624, 9.652], [9.566, 0.422, 10.524], [1.503, 2.863, 11.646], [2.756, 3.814, 5.444], [6.211, 10.37, 6.049], [7.596, 2.217, 9.789], [10.495, 1.789, 7.684], [9.468, 9.701, 8.202], [2.093, 6.323, 6.039], [4.251, 1.66, 5.91], [4.466, 6.852, 12.154], [1.302, 2.357, 10.114], [7.774, 7.292, 9.204], [6.706, 8.83, 6.369], [8.045, 3.649, 6.065], [4.637, 7.469, 10.652], [1.714, 5.306, 15.909], [3.29, 5.213, 6.027], [10.162, 7.601, 13.146], [10.227, 2.761, 15.456], [4.671, 6.321, 9.534], [5.637, 0.948, 11.904], [5.623, 3.988, 9.163], [3.554, 8.571, 10.192], [3.854, 7.75, 20.203], [1.117, 7.121, 7.078], [7.996, 0.779, 10.446], [1.428, 1.684, 5.484], [7.371, 4.934, 5.236], [9.78, 4.975, 8.33], [9.236, 1.994, 14.425], [6.162, 5.963, 5.726], [6.855, 2.518, 6.088], [9.676, 9.382, 6.632], [8.59, 4.231, 7.505], [10.389, 1.69, 6.052], [6.846, 8.602, 9.305], [3.717, 4.89, 7.557], [0.492, 8.458, 6.386], [8.759, 6.839, 10.402], [9.404, 5.45, 9.833], [6.012, 2.456, 9.404], [1.149, 7.825, 12.645], [3.567, 9.182, 24.703], [3.259, 5.997, 19.387], [1.475, 7.061, 19.9], [4.255, 6.25, 14.964], [1.818, 2.782, 24.272], [1.819, 8.031, 24.27], [0.005, 0.518, 19.16], [7.07, 6.742, 24.639], [3.694, 4.944, 21.017], [3.567, 5.367, 23.172], [5.318, 8.03, 24.271], [1.461, 1.569, 12.603], [5.364, 0.352, 15.106], [5.544, 4.519, 13.453], [6.794, 2.388, 20.328], [0.072, 0.117, 23.172], [5.7, 3.839, 16.35], [10.068, 4.62, 20.794], [0.066, 3.932, 24.696], [5.317, 9.497, 22.883], [0.732, 3.673, 16.924], [5.372, 3.919, 20.442], [1.956, 8.947, 20.628], [5.185, 10.045, 16.968], [5.203, 9.069, 20.782], [3.623, 3.466, 14.569], [0.069, 6.743, 24.639], [3.569, 1.492, 24.645], [1.819, 4.246, 22.881], [1.923, 0.172, 16.912], [7.227, 0.663, 19.292], [8.82, 9.501, 22.879], [1.82, 1.52, 22.691], [8.821, 6.772, 22.684], [8.818, 2.78, 24.265], [0.069, 9.184, 24.696], [0.073, 5.69, 19.222], [7.065, 3.93, 24.692], [5.315, 1.518, 22.685], [7.069, 1.491, 24.636], [8.555, 3.25, 21.004], [8.549, 6.745, 13.744], [5.318, 6.769, 22.687], [8.061, 6.558, 11.807], [5.316, 2.781, 24.266], [8.818, 4.249, 22.877], [8.824, 1.521, 22.683], [0.068, 5.366, 23.17], [1.821, 6.768, 22.687], [7.068, 0.114, 23.17], [8.814, 7.902, 15.537], [3.568, 3.933, 24.698], [7.358, 10.066, 17.08], [7.067, 5.366, 23.17], [3.568, 0.115, 23.176], [7.676, 2.025, 14.964], [7.163, 4.748, 21.06], [0.932, 8.038, 16.237], [3.603, 10.145, 21.092], [5.586, 9.732, 18.968], [1.821, 9.495, 22.879], [8.82, 8.033, 24.267], [0.352, 10.218, 20.998], [3.568, 6.741, 24.642], [0.068, 1.491, 24.642], [5.316, 4.247, 22.876], [7.03, 5.982, 15.334], [7.069, 9.182, 24.696], [5.292, 5.238, 18.911], [10.395, 10.264, 17.218], [1.799, 9.899, 18.93], [0.473, 4.037, 12.143], [9.846, 3.983, 12.942], [7.11, 7.166, 17.886], [8.825, 8.706, 17.302], [9.91, 0.549, 14.013], [5.601, 8.243, 15.981], [2.491, 7.183, 15.811], [7.24, 0.687, 11.875], [9.737, 7.338, 18.388], [3.716, 5.008, 13.261], [5.855, 6.153, 16.841], [8.814, 9.81, 19.15], [4.61, 1.893, 18.18], [3.496, 8.786, 14.245], [9.099, 1.888, 19.59], [3.814, 6.617, 17.459], [7.028, 8.415, 13.51], [2.068, 6.757, 13.549], [1.769, 4.846, 18.546], [3.295, 9.173, 16.774], [4.308, 2.68, 19.201], [1.522, 7.393, 11.104], [1.111, 1.922, 17.903], [5.404, 2.02, 13.109], [5.633, 2.547, 14.965], [6.893, 10.275, 21.055], [3.739, 1.203, 17.323], [4.844, 10.137, 12.339], [9.772, 4.506, 17.816], [5.254, 8.696, 13.845]]}, "run_times": ["melt and quench of 2 cells with the learned potential PET-MAD, 64 runs (173 atoms): 2,401 to 6,276 s each on 4 vCPUs (AMD EPYC, Intel Xeon).", "r²SCAN relaxation, 126 runs (173 atoms): 574 to 7,458 s each on 16 vCPUs (AMD EPYC, Intel Xeon).", "HSE06 single point, 4 runs (173 atoms): 693 to 2,666 s each on 16 vCPUs (AMD EPYC, Intel Xeon)."]}